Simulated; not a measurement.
{"formula": "ZnIn2CrO6", "space_group": "P1", "property": "phonon spectrum", "method": {"name": "harmonic phonons by finite displacements in r²SCAN+U", "program": "The DFT code for the forces and phonopy 4.13 for the interpolation, with our own scripts for the force constants and sums", "known_error": "In our tests of r²SCAN on magnetic insulators, mostly with a U, the highest optical frequency at Γ, without any longitudinal shift, was typically 1% from the measured one and at worst 35% (17 crystals), and the entropy, which lacks the spins' part, up to 22% too low (4)."}, "notes": ["The force constants are from frozen waves at 8 distinct wavevectors, on a superlattice that is at least 10 Å across.", "The LO–TO splitting is from Born charges and ε∞ found by perturbation theory with PBEsol+U, on the crystal as relaxed in PBEsol+U, with a U of 2.8 eV on Cr, so the longitudinal modes and the highest frequency are less sure than the rest.", "The optical frequencies at Γ are without the shift of the longitudinal modes.", "The sums over the modes are given whether or not the crystal survives to each temperature, and leave out anharmonicity, thermal expansion and the spins' part.", "An instability between the calculated wavevectors could be missed, as could a weak one to a uniform strain.", "The Debye temperature is that of a Debye spectrum with the same mean frequency, and can lie far from the usual one, which rests on the sound waves.", "The dispersion's lines are in the reciprocal axes of the conventional cell, and run from Γ up to the wave that doubles the primitive cell. A point with * is interpolated, which is least sure for the lowest branches, and can make a real mode imaginary. At ζ = 0 the longitudinal modes have their shift for that direction.", "Wavevectors q are in the reciprocal axes of the conventional cell.", "The remaining notes are on the crystal's structure and ground state.", "r²SCAN+U can choose the wrong magnetic order, or give one to a crystal that really has none."], "structure": {"cell": {"a": 5.222, "b": 5.298, "c": 5.549, "alpha": 117.96, "beta": 90.87, "gamma": 119.04}, "sites": [["Zn", "1a", 0, 0, 0], ["In", "1a", 0.2329, 0.4644, 0.6732], ["In", "1a", 0.7437, 0.4678, 0.185], ["Cr", "1a", 0.5258, 0.0393, 0.549], ["O", "1a", 0.1799, 0.9579, 0.3493], ["O", "1a", 0.3216, 0.9576, 0.8336], ["O", "1a", 0.4456, 0.6095, 0.37], ["O", "1a", 0.6406, 0.5238, 0.8294], ["O", "1a", 0.803, 0.2002, 0.3424], ["O", "1a", 0.9044, 0.2229, 0.8379]], "relaxed_in": "r²SCAN+U (U = 1 eV on Cr)", "starting_structure": "a calculated one from the Alexandria database"}, "values": {"has_imaginary_modes": false, "highest_frequency_cm-1": 688, "optical_frequencies_at_gamma_cm-1": [115, 156, 166, 173, 187, 203, 210, 223, 242, 284, 299, 325, 362, 379, 388, 408, 414, 427, 454, 474, 504, 522, 543, 583, 601, 609, 663], "highest_longitudinal_frequency_at_gamma_cm-1": 683, "frequencies_at_zone_boundary_cm-1": {"q = (1/2, 1/2, 0)": [81, 93, 101, 110, 126, 142, 166, 183, 208, 230, 240, 265, 293, 304, 327, 354, 377, 391, 397, 421, 449, 470, 480, 498, 515, 554, 595, 615, 648, 686], "q = (1/2, 0, 0)": [83, 93, 102, 112, 125, 131, 175, 184, 191, 237, 255, 265, 280, 304, 339, 357, 379, 390, 419, 420, 443, 452, 492, 508, 540, 562, 605, 617, 638, 659], "q = (0, 1/2, 1/2)": [84, 96, 101, 112, 127, 144, 164, 187, 194, 236, 248, 261, 285, 306, 328, 351, 374, 388, 415, 423, 441, 480, 486, 514, 541, 547, 602, 618, 639, 666], "q = (1/2, 1/2, 1/2)": [87, 107, 110, 115, 126, 135, 169, 181, 184, 229, 249, 268, 299, 322, 345, 352, 366, 380, 412, 424, 458, 484, 504, 521, 534, 558, 574, 603, 642, 663], "q = (1/2, 0, 1/2)": [88, 96, 108, 116, 129, 145, 174, 176, 186, 224, 246, 270, 301, 311, 334, 348, 358, 380, 408, 441, 451, 461, 504, 516, 548, 558, 587, 607, 630, 662], "q = (0, 1/2, 0)": [90, 110, 115, 119, 123, 139, 168, 177, 184, 228, 249, 256, 297, 319, 341, 355, 373, 387, 405, 422, 472, 478, 489, 510, 545, 557, 576, 615, 626, 679], "q = (0, 0, 1/2)": [90, 93, 109, 112, 117, 132, 170, 193, 207, 240, 244, 258, 300, 320, 332, 355, 381, 393, 407, 416, 432, 460, 493, 550, 557, 569, 577, 590, 617, 688]}, "dispersion_cm-1": {"(ζ, 0, 0)": {"ζ = 0": [0, 0, 0, 116, 159, 167, 174, 187, 208, 221, 224, 253, 285, 300, 330, 363, 380, 390, 408, 420, 432, 472, 491, 514, 543, 582, 595, 609, 615, 667], "ζ = 1/4*": [53, 66, 97, 121, 137, 145, 161, 184, 203, 219, 242, 263, 282, 306, 345, 363, 369, 394, 404, 426, 432, 464, 485, 519, 541, 572, 598, 613, 627, 665], "ζ = 1/2": [83, 93, 102, 112, 125, 131, 175, 184, 191, 237, 255, 265, 280, 304, 339, 357, 379, 390, 419, 420, 443, 452, 492, 508, 540, 562, 605, 617, 638, 659]}, "(0, ζ, 0)": {"ζ = 0": [0, 0, 0, 118, 157, 166, 173, 188, 209, 218, 224, 249, 286, 311, 327, 364, 383, 388, 409, 415, 448, 473, 484, 516, 522, 575, 592, 609, 627, 680], "ζ = 1/4*": [63, 73, 109, 116, 135, 145, 161, 184, 194, 223, 243, 257, 288, 312, 339, 363, 379, 390, 402, 424, 439, 482, 486, 518, 530, 564, 578, 617, 630, 681], "ζ = 1/2": [90, 110, 115, 119, 123, 139, 168, 177, 184, 228, 249, 256, 297, 319, 341, 355, 373, 387, 405, 422, 472, 478, 489, 510, 545, 557, 576, 615, 626, 679]}, "(0, 0, ζ)": {"ζ = 0": [0, 0, 0, 125, 158, 166, 173, 188, 208, 215, 240, 272, 285, 300, 325, 364, 388, 397, 414, 426, 427, 454, 491, 521, 531, 578, 589, 609, 611, 675], "ζ = 1/4*": [50, 59, 96, 121, 137, 150, 161, 191, 206, 229, 247, 264, 290, 307, 333, 361, 386, 397, 410, 417, 434, 456, 490, 532, 540, 576, 589, 599, 613, 682], "ζ = 1/2": [90, 93, 109, 112, 117, 132, 170, 193, 207, 240, 244, 258, 300, 320, 332, 355, 381, 393, 407, 416, 432, 460, 493, 550, 557, 569, 577, 590, 617, 688]}}, "density_of_states": {"bin_width_cm-1": 40, "percent_of_modes": [0, 2, 10, 9, 8, 5, 6, 6, 6, 8, 7, 6, 6, 6, 5, 6, 4, 1]}, "mean_frequency_cm-1": 345, "mean_frequency_by_element_cm-1": {"Zn": 171, "In": 170, "Cr": 324, "O": 436}, "debye_temperature_of_the_mean_frequency_K": 662, "widest_gap_cm-1": 0, "zero_point_energy_meV_per_atom": 64.2, "vibrational_free_energy_meV_per_atom": {"50 K": 64, "100 K": 63, "200 K": 54, "298 K": 37, "600 K": -50, "1000 K": -221}, "vibrational_entropy_J_per_K_mol_atoms": {"50 K": 1.2, "100 K": 4.7, "200 K": 12.7, "298 K": 19.6, "600 K": 34.8, "1000 K": 46.9}, "isochoric_heat_capacity_J_per_K_mol_atoms": {"50 K": 2.9, "100 K": 7.8, "200 K": 15.4, "298 K": 19.4, "600 K": 23.3, "1000 K": 24.3}, "isochoric_specific_heat_at_298_K_J_per_g_K": 0.437, "mean_on_site_force_constant_N_per_m": {"Zn": 142, "In": 261, "Cr": 388, "O": 199}, "rms_displacement_along_one_axis_at_298_K_Å": {"Zn": 0.083, "In": 0.068, "Cr": 0.063, "O": 0.077}, "rms_displacement_along_one_axis_at_0_K_Å": {"Zn": 0.043, "In": 0.033, "Cr": 0.037, "O": 0.054}, "rms_displacement_by_axis_at_298_K_Å": {"Zn": {"a": 0.076, "b": 0.074, "c": 0.091}, "In": {"a": 0.064, "b": 0.064, "c": 0.069}, "Cr": {"a": 0.062, "b": 0.063, "c": 0.064}, "O": {"a": 0.074, "b": 0.073, "c": 0.08}}}, "ground_state": {"method": "r²SCAN+U", "program": "dft", "energy_above_hull_meV_per_atom": 93, "magnetic_order": "ferromagnetic"}, "notes_on_the_results": {"notes": ["The zone's boundary is listed only where a wave doubles the cell. The softest mode there has 47% of its kinetic energy on In and 39% on Zn. Zn moves furthest.", "The spectrum has no gap wider than 6 cm⁻¹.", "The forces are those of its calculated ferromagnetic order at 0 K.", "The remaining notes are on the crystal's structure and ground state.", "In our tests on oxides of tetravalent or pentavalent Cr, so narrow a gap in r²SCAN with a U was typically a quarter of HSE06's. So it may be several times too narrow, though the only one that we could set against measurement was too wide."]}, "run_times": {"this_property": ["r²SCAN+U single point, 280 runs (spin-polarised): from 19 s (10 atoms, 8×8×8 k-mesh) to 3.0 min (20 atoms, 256 k-points) on 16 vCPUs, summing to 7.4 h.", "PBEsol+U single point, 4 runs (10 atoms, spin-polarised): from 12 s (48 k-points, light settings) to 26 s (100 k-points) on 4 vCPUs, summing to 64 s.", "PBEsol+U single point (10 atoms, 384 k-points, spin-polarised): 28 s on 16 vCPUs (Intel Xeon).", "PBEsol+U search for the lowest filling of the orbitals, 2 runs (10 atoms, 3×3×3 k-mesh, spin-polarised, light settings): 11 to 66 s each on 4 vCPUs (Intel Xeon).", "PBEsol+U relaxation, 2 runs (10 atoms, spin-polarised): 37 s (7×7×7 k-mesh, 2 steps) and 38 s (210 k-points, 8 steps) on 16 vCPUs (Intel Xeon).", "PBEsol+U single point with band energies, 3 runs (10 atoms, 7×7×7 k-mesh, spin-polarised): from 33 s (bands at 507 k-points) to 39 s (bands at 67 k-points) on 16 vCPUs (Intel Xeon), summing to 1.8 min.", "PBEsol+U DFPT permittivity and Born charges with their ground state (10 atoms, 7×7×7 k-mesh, further k-points of its own for the field's response, spin-polarised): 5.4 min on 16 vCPUs (Intel Xeon).", "phonopy, phonon spectrum and thermal properties from given force constants (10 atoms): 7 s on 4 vCPUs (AMD EPYC).", "phonopy, phonon density of states from given force constants (10 atoms): 4 s on 4 vCPUs (AMD EPYC).", "phonopy, phonon dispersion from given force constants (10 atoms): 2 s on 4 vCPUs (AMD EPYC).", "Together these used 121 vCPU-hours."]}}